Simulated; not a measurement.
{"formula": "Sc12Ni6Ag", "space_group": "Im-3", "property": "orbital make-up of the electronic states", "method": {"name": "r²SCAN, with Löwdin's projections of the states", "program": "our DFT code", "known_error": "In our tests on 61 crystals, our DFT code and VASP agreed within 0.05 eV on a centre and 1 point on a share nine times in ten, but another choice of orbitals often changes a share by 10 to 60% of itself, and typically moves a centre by 0.1 eV, or by 0.3 for an early metal's d and 0.7 for a metal's p."}, "notes": ["Our DFT code projects the states on free atoms' orbitals, made orthogonal by Löwdin's method, and our own script averages over energy, so counts and shares are approximate.", "A shell's centre is the mean energy of the middle 80% of its filled states, over all its element's atoms, and its marks are the means around their 10% and 90% points. Its count includes its share of the bonds, so a formally empty shell has one too.", "Energies are from the Fermi level, and states are counted down to −12 eV, or −17 for Sc 3d. A shell may have gaps between its marks, so its centre is a mean and needn't be a level. Weight in a distant band can pull a mark far out, and the centre too.", "Densities of states are of both spins, and are converged to about 5%, except beside narrow peaks and in dips. Those at the Fermi level are averaged over about 0.1 eV, so beside a steep edge they take in its tail.", "The rest of the states lies in shells that aren't named, such as most elements' outer s, or in no orbital, as between the atoms. Most metals' empty p shells aren't projected on, so their neighbours' counts and shares take in part of that weight.", "The d shell of Sc is wide enough to take in part of the neighbours' states, so its weight in the filled states and at the Fermi level can be too high."], "caution": "The crystal's structure or ground state is in some doubt; see the notes after the results.", "values": {"filled_shells": {"Sc 3d": {"electrons_per_atom": 1.9, "centre_eV": -1.45, "lower_mark_eV": -3.3, "upper_mark_eV": -0.2}, "Ni 3d": {"electrons_per_atom": 8.9, "centre_eV": -2.25, "lower_mark_eV": -3.0, "upper_mark_eV": -1.3}, "Ag 4d": {"electrons_per_atom": 9.7, "centre_eV": -5.06, "lower_mark_eV": -5.1, "upper_mark_eV": -4.9}}, "states_at_the_fermi_level_per_eV_per_atom": 0.98, "mean_states_per_eV_per_atom_in_ranges_from_the_fermi_level": {"−1.5 to 0 eV": 0.81, "−0.3 to 0 eV": 1.19, "0 to 0.3 eV": 0.99, "0 to 1.5 eV": 1.07}, "shares_at_the_fermi_level_percent": {"Sc 3d": 68, "Ni 3d": 11, "the rest": 21}, "states_at_the_fermi_level_per_eV_per_atom_of_its_element": {"Sc 3d": 1.05, "Ni 3d": 0.35, "Ag 4d": 0.017}}, "structure": {"cell": {"a": 8.982}, "sites": [["Sc", "24g", 0, 0.1866, 0.2979], ["Ni", "12e", 0.1312, 0, 0.5], ["Ag", "2a", 0, 0, 0]], "relaxed_in": "r²SCAN", "starting_structure": "a calculated one from the Alexandria database"}, "ground_state": {"method": "r²SCAN", "program": "our DFT code", "energy_above_hull_meV_per_atom": 41, "magnetic_order": "ferromagnetic", "kind_of_order_is_decided_in_this_method": false}, "notes_on_the_results": {"notes": ["Within 1.5 eV of the Fermi level the density of states, per eV and atom and averaged over about 0.1 eV, is highest (1.72) at +1.15 eV. Within 1.5 eV of the Fermi level it is lowest (0.37) at −1.10 eV.", "The remaining notes are on the crystal's structure and ground state.", "The magnetic order is undecided, since a rougher run with opposed spins, which are slight within the atomic spheres, ended near or below parallel spins and wasn't followed up. DFT often gives a metal weak moments that the real one lacks, so this one's may not be real."]}, "run_times": {"this_property": ["Our DFT code, r²SCAN single point with density of states (19 atoms, 6×6×6 k-mesh, 11×11×11 k-mesh for the density of states, spin-polarised): 81 s on 16 vCPUs (Intel Xeon)."]}}